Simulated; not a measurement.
{"formula": "Ca3Cu2O4Cl2", "space_group": "I4/mmm", "property": "effective masses", "method": {"name": "r²SCAN without spin–orbit coupling or phonons, as the bare bands' conductivity masses, averaged over each edge's carriers at 300 K", "program": "The DFT code and BoltzTraP2 26.3.1", "known_error": "We have no test on magnets, whose masses depend strongly on the functional."}, "notes": ["A carrier's mass is the harmonic mean over directions.", "The distance to the next band is the least at one k-point, among the states within 0.1 eV of the edge.", "The moments are held in their order, which a real crystal may have lost at 300 K. Another order, even of nearly the same energy, can halve or double a heavy mass.", "Values are capped at 50 mₑ. A heavier mass is only rough, and the interpolation's noise can make it far too light.", "The remaining notes are on the crystal's structure and ground state.", "r²SCAN can choose the wrong magnetic order, or give one to a crystal that really has none."], "caution": "Some of these results are doubtful; see the notes after them.", "values": {"electron_mass_mₑ": 1.1, "electron_masses_by_direction_mₑ": {"in the ab plane": 0.73, "along c": "over 50"}, "electron_density_of_states_mass_mₑ": 3.3, "effective_density_of_conduction_states_at_300_K_per_cm3": 1.5e+20, "distance_to_the_next_conduction_band_of_its_spin_eV": 0.0, "hole_mass_mₑ": 0.51, "hole_masses_by_direction_mₑ": {"in the ab plane": 0.34, "along c": "over 50"}, "hole_density_of_states_mass_mₑ": 3.0, "effective_density_of_valence_states_at_300_K_per_cm3": 1.3e+20, "distance_to_the_next_valence_band_of_its_spin_eV": 0.0}, "structure": {"cell": {"a": 3.841, "c": 21.506}, "sites": [["Ca", "2a", 0, 0, 0], ["Ca", "4e", 0, 0, 0.1457], ["Cu", "4e", 0, 0, 0.4293], ["O", "8g", 0, 0.5, 0.074], ["Cl", "4e", 0, 0, 0.2997]], "relaxed_in": "r²SCAN", "starting_structure": "a calculated one from the Materials Project"}, "ground_state": {"method": "r²SCAN", "program": "dft", "energy_above_hull_meV_per_atom": 0, "magnetic_order": "antiferromagnetic"}, "notes_on_the_results": {"notes": ["Electrons: 0.73 mₑ in the ab plane and 690 along c, with a harmonic mean of 1.09. Their density-of-states mass, with all bands and valleys, is 3.30 mₑ. Two bands of one spin meet at the edge.", "Holes: 0.34 mₑ in the ab plane and 1300 along c, with a harmonic mean of 0.51. Their density-of-states mass, with all bands and valleys, is 2.99 mₑ. Two bands of one spin meet at the edge.", "The gap of these bands, 0.50 eV, is well under HSE06's, 2.72, but HSE06 can overstate the gaps of such compounds, so either may be the nearer.", "The magnetic cell is twice as large as the crystal's primitive cell. That folds the bands, so the next band can be the same one, brought from another wavevector.", "The remaining notes are on the crystal's structure and ground state.", "Without a U, the gap in r²SCAN of a compound with moments on an open d shell can be several times too narrow."]}, "run_times": {"this_property": ["r²SCAN single point with band energies, 7 runs (22 atoms, 128 k-points, spin-polarised): from 12 s (bands at 2 k-points) to 80 s (bands at 320 k-points) on 16 vCPUs (AMD EPYC), summing to 6.4 min.", "BoltzTraP2, band interpolation and Boltzmann transport (22 atoms, 8 bands, 691 irreducible k-points): 12 s on 4 vCPUs (AMD EPYC).", "Together these used 1.7 vCPU-hours."]}}